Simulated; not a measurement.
{"formula": "ZrO2", "space_group": "P4_2/nmc", "property": "a dopant's or impurity's charge states, levels and formation energy", "of": {"defect": "B on Zr's site"}, "series": ["Guests on Zr's site in ZrO2 (P4_2/nmc)", "B on Zr's site in different crystals"], "results": {"r²SCAN": {"method": {"name": "r²SCAN supercell at one k-point, searched from several starting structures in PBEsol, corrected for its size, and set against HSE06's band edges, with the energies of the states that are stable or nearly so from a larger supercell of 144 atoms", "program": "VASP 6.6.1 for the supercells and the alignment of the band edges, and our DFT code for the host's permittivities, gap in HSE06 and competing phases, with our own scripts for the search, the relaxations and the size correction", "known_error": "As it's run here, 23 levels of single acceptors were 0.20 eV from measured ones on average, or 48% of their mean depth, and mostly too deep. It gave no value for 1 more, which may be the harder ones. The tests of the method as it's run here weren't blind: the calculation, and our rules for which values count, were refined after results on those cases had been seen, though nothing was fitted to them. With earlier builds and no larger supercell, a blind test missed our pass mark on 15 acceptors, whose depths were 0.20 eV from measured ones on average (75% of the mean depth), and mostly too large. Formation energies were checked only for 8 interstitial 3d metals in Si, and were 0.43 eV (16%) from measured ones on average, and mostly too low.", "formation_energies": "They are VASP's, all lowered by 0.11 eV, which is our DFT code's difference from it on single points at a charge of −1, each with its own elements. That is because VASP's PAW files here are lighter."}, "values": {"host_band_gap_in_HSE06_eV": 5.71, "stable_charges": [3, -1], "further_charges_may_be_stable": true, "transition_levels": [{"charges": "+3/-1", "above_valence_band_eV": 1.62, "below_conduction_band_eV": 4.09}], "formation_energy_with_fermi_level_at_valence_band_top_eV": {"+3": 2.4, "+2": 4.06, "+1": 5.83, "0": 7.78, "-1": 8.88}, "formation_energy_with_fermi_level_in_mid_gap_eV": 6.02, "growth_for_these_energies": {"chemical_potentials_from_elements_at_0_K_eV": {"B": 0.0, "Zr": 0.0}}}, "bader_charges": {"method": "Bader's partition of r²SCAN's density in our DFT code, on VASP's structures and spins, in units of e. They are usually much smaller than formal charges.", "by_the_cell's_charge": {"+3": {"guest": 2.41, "atom_that_it_replaces": 2.7, "nearest_neighbours": [{"element": "O", "count": 3, "mean_charge": -1.5, "in_the_perfect_crystal": -1.35}]}, "−1": {"guest": 2.41, "atom_that_it_replaces": 2.7, "nearest_neighbours": [{"element": "O", "count": 3, "mean_charge": -1.53, "in_the_perfect_crystal": -1.35}]}}}, "second_code": {"method": "Our DFT code repeated the stable states in r²SCAN as single points on VASP's structures and spins, with its own PAW files and its own energies of the elements. It then searched each for a lower electronic state, with the spin free and the atoms held. The structures, the band edges, any change in a larger supercell and any hydrogen-like estimate are taken from the first calculation, so those aren't checked.", "levels_above_valence_band": {"(+3/−1)": {"VASP_eV": 1.62, "dft_eV": 1.63, "difference_as_percent_of_the_gap": 0.2}}, "formation_energy_from_the_elements_in_mid_gap": {"VASP_eV": 6.13, "dft_eV": 6.02, "difference_as_percent": -1.8}, "search_by_charge": {"+3": "It found no state more than 0.05 eV lower.", "−1": "It found no state more than 0.05 eV lower."}}}, "HSE06": {"method": {"name": "HSE06 supercell at one k-point, with the atoms relaxed from where r²SCAN left them after a search in PBEsol, and corrected for its size, with r²SCAN's changes of energy in a larger supercell of 144 atoms", "program": "Our DFT code, after the semilocal runs in VASP 6.6.1, with our own scripts for the search, the relaxations and the size correction", "known_error": "As it's run here, 22 levels of single acceptors were 0.12 eV from measured ones on average, or 29% of their mean depth. It gave no value for 2 more, which may be the harder ones. The tests of the method as it's run here weren't blind: the calculation, and our rules for which values count, were refined after results on those cases had been seen, though nothing was fitted to them."}, "values": {"host_band_gap_eV": 5.71, "stable_charges": [3, -1], "further_charges_may_be_stable": true, "transition_levels": [{"charges": "+3/-1", "above_valence_band_eV": 1.7, "below_conduction_band_eV": 4.0}]}}, "DD-RSH-CAM": {"method": {"name": "DD-RSH-CAM supercell at one k-point, with the atoms relaxed from where r²SCAN left them after a search in PBEsol, and corrected for its size, with r²SCAN's changes of energy in a larger supercell of 144 atoms", "program": "Our DFT code, after the semilocal runs in VASP 6.6.1, with our own scripts for the search, the relaxations and the size correction", "known_error": "As it's run here, 20 levels of single acceptors were 0.53 eV from measured ones on average, or 122% of their mean depth, and mostly too deep. We count that as a miss. It gave no value for 4 more, which may be the harder ones. The tests of the method as it's run here weren't blind: the calculation, and our rules for which values count, were refined after results on those cases had been seen, though nothing was fitted to them."}, "values": {"host_band_gap_eV": 6.64, "stable_charges": [3, -1], "further_charges_may_be_stable": true, "transition_levels": [{"charges": "+3/-1", "above_valence_band_eV": 2.31, "below_conduction_band_eV": 4.33}]}}}, "formation_energy_from_the_elements_in_mid_gap": {"about": "The guest comes from its element at 0 K, and any atom that it replaces returns to its own, so no compound limits their chemical potentials. The Fermi level is in the middle of HSE06's gap, and each method has its own lowest charge there. The elements have r²SCAN's structures and magnetic orders in each method, but for weak moments and moves worth under 0.05 eV, and any change that r²SCAN found in a larger supercell is added in each. Unless it's noted otherwise, the r²SCAN and rev-vdW-DF2 values are VASP's, shifted by our DFT code's difference from it on single points in r²SCAN. The HSE06 value comes from the same code and supercells as its levels, with no dispersion forces. The rev-vdW-DF2 value comes from single points in VASP on r²SCAN's structures and spins, at each charge within 0.5 eV of the lowest in r²SCAN. HSE06's and rev-vdW-DF2's formation energies haven't been checked against measurements. HSE06's value rests on elemental Zr, and a hybrid is poorly suited to a metal with partly filled d bands.", "r²SCAN": {"program": "VASP, shifted towards our DFT code", "charge": -1, "energy_eV": 6.02}, "HSE06": {"program": "our DFT code", "charge": -1, "energy_eV": 5.76, "by_charge_with_fermi_level_at_valence_band_top_eV": {"+3": 1.79, "−1": 8.61}}, "rev-vdW-DF2": {"program": "VASP, shifted towards our DFT code", "charge": -1, "energy_eV": 5.66}, "agreement": {"on_the_sign": "they agree", "spread_eV": 0.36, "spread_as_percent_of_the_mean_size": 6}}, "explaining_quantities": {"about": "These are for the first supercell, and the charges that came out stable, except those whose energy is only an estimate. Each functional relaxes from the last one's structure, and stops once it's predicted to gain under 8 meV more (16 in r²SCAN, after its first step), so distances may be a few hundredths of an Å off its own minimum, or still the last one's. One k-point can split bonds that should be equal, by as much as 6% for a soft centre in a narrow gap, and so a splitting of that size doesn't show a real distortion. A guest's move off its site may be false too. Orbitals are Kohn–Sham ones at the supercell's one k-point, which misses the band edges, and count from that functional's own valence-band top with no correction for the cell's charge, so they aren't transition levels. The nearest atoms needn't all be bonded.", "host_band_edges_on_r²SCAN's_structure_with_the_mean_potentials_aligned": {"r²SCAN": {"valence_band_top_eV": 0.0, "conduction_band_bottom_eV": 4.59}, "HSE06": {"valence_band_top_eV": -0.72, "conduction_band_bottom_eV": 4.99}}, "host_static_permittivity_in_r²SCAN_principal_values": [18.0, 76.2, 76.2], "r²SCAN": {"moments_and_shares": "within VASP's atomic spheres", "nearest_atoms_of_the_replaced_atom_Å": {"O": [2.08, 2.08, 2.08, 2.08, 2.39, 2.39, 2.39, 2.39]}, "by_charge": {"+3": {"no_atom_moved_in_this_functional": true, "nearest_atoms_Å": {"O": [1.39, 1.39, 1.43, 2.01, 2.76, 2.88], "Zr": [2.71, 2.79]}, "guest_off_its_site_Å": 1.17, "largest_move_of_a_host_atom_Å": 1.66, "the_cell's_moment_μB": 0, "highest_filled_orbital": {"eV": 0.57, "percent_on_the_guest": 0}, "lowest_empty_orbital": {"eV": 4.31, "percent_on_the_guest": 0}}, "-1": {"no_atom_moved_in_this_functional": true, "nearest_atoms_Å": {"O": [1.36, 1.37, 1.42, 2.78, 2.86, 2.94], "Zr": [2.69, 2.73]}, "guest_off_its_site_Å": 1.35, "largest_move_of_a_host_atom_Å": 0.48, "the_cell's_moment_μB": 0, "highest_filled_orbital": {"eV": 0.13, "percent_on_the_guest": 0}, "lowest_empty_orbital": {"eV": 4.8, "percent_on_the_guest": 0}}}}, "HSE06": {"moments_and_shares": "Hirshfeld's and Voronoi's, in our DFT code", "nearest_atoms_of_the_replaced_atom_Å": {"O": [2.07, 2.07, 2.07, 2.07, 2.4, 2.4, 2.4, 2.4]}, "by_charge": {"+3": {"nearest_atoms_Å": {"O": [1.42, 2.05, 2.78, 2.85], "Zr": [2.68, 2.78]}, "guest_off_its_site_Å": 1.2, "largest_move_of_a_host_atom_Å": 1.67, "the_cell's_moment_μB": 0, "highest_filled_orbital": {"eV": 0.67, "percent_on_the_guest": 1}, "lowest_empty_orbital": {"eV": 5.83, "percent_on_the_guest": 0}}, "-1": {"nearest_atoms_Å": {"O": [1.35, 1.36, 1.42, 2.77, 2.88, 2.94], "Zr": [2.68, 2.73]}, "guest_off_its_site_Å": 1.36, "largest_move_of_a_host_atom_Å": 0.48, "the_cell's_moment_μB": 0, "highest_filled_orbital": {"eV": 0.07, "percent_on_the_guest": 0}, "lowest_empty_orbital": {"eV": 5.95, "percent_on_the_guest": 0}}}}, "DD-RSH-CAM": {"moments_and_shares": "Hirshfeld's and Voronoi's, in our DFT code", "nearest_atoms_of_the_replaced_atom_Å": {"O": [2.06, 2.06, 2.06, 2.06, 2.41, 2.41, 2.41, 2.41]}, "by_charge": {"+3": {"nearest_atoms_Å": {"O": [1.37, 1.37, 1.41, 2.12, 2.8, 2.85], "Zr": [2.66, 2.76]}, "guest_off_its_site_Å": 1.26, "largest_move_of_a_host_atom_Å": 1.67, "the_cell's_moment_μB": 0, "highest_filled_orbital": {"eV": 0.65, "percent_on_the_guest": 1}, "lowest_empty_orbital": {"eV": 6.8, "percent_on_the_guest": 0}}, "-1": {"nearest_atoms_Å": {"O": [1.34, 1.35, 1.41, 2.75, 2.93, 2.95], "Zr": [2.66, 2.71]}, "guest_off_its_site_Å": 1.39, "largest_move_of_a_host_atom_Å": 0.5, "the_cell's_moment_μB": 0, "highest_filled_orbital": {"eV": 0.06, "percent_on_the_guest": 0}, "lowest_empty_orbital": {"eV": 6.87, "percent_on_the_guest": 0}}}}}, "structure": {"host": {"relaxed_in": "r²SCAN", "relaxed_by": "our DFT code", "origin_choice": 2, "cell": {"a": 3.601, "c": 5.227}, "sites": [["Zr", "2a", 0.75, 0.25, 0.75], ["O", "4d", 0.25, 0.25, 0.0532]], "starting_structure": "a calculated one from the Materials Project"}, "defect_in_r²SCAN": {"supercell_vectors_Å": [[3.601, 7.202, -5.227], [3.601, 7.202, 5.227], [7.202, -3.601, -5.227]], "the_16_nearest_atoms_from_the_guest_by_charge_Å": {"+3": [["O", -0.55, 1.22, 0.39], ["O", 0.66, -0.24, -1.2], ["O", 0.61, -0.63, 1.13], ["O", -1.73, -1.01, -0.02], ["Zr", 0.82, 1.39, 2.18], ["O", -2.39, -0.63, 1.21], ["Zr", 2.71, -0.5, -0.46], ["O", 2.51, 1.25, 0.66], ["O", -0.96, 1.66, -2.17], ["O", -2.61, -0.66, -1.11], ["Zr", -1.0, 3.08, -0.48], ["Zr", 0.85, 1.27, -3.02], ["O", -0.93, -2.6, -1.98], ["Zr", 0.98, -2.34, 2.34], ["O", 0.79, 3.18, 1.12], ["O", -0.96, 1.13, 3.16]], "-1": [["O", -0.57, -0.29, -1.21], ["O", 0.8, 1.06, 0.35], ["O", -0.64, -0.58, 1.13], ["Zr", -0.74, 1.32, 2.22], ["Zr", -2.62, -0.56, -0.49], ["O", -2.42, 1.23, 0.57], ["O", 1.08, -2.55, 0.71], ["O", 1.15, 1.52, -2.23], ["Zr", 1.11, 2.98, -0.61], ["O", -0.65, 3.05, 1.1], ["O", 3.07, -0.61, 1.07], ["Zr", -0.62, -2.5, 2.11], ["Zr", -0.69, 1.22, -3.08], ["O", -0.76, 2.99, -1.52], ["O", 1.09, 1.14, 3.08], ["O", -2.47, -2.37, 0.52]]}}}, "notes": {"on all the methods": ["Charges from +3 to −1 were calculated, in a supercell of 60 atoms whose images lie 9.6 Å apart. There, at one mean-value k-point, away from Γ, VASP relaxed 92 defect structures with PBEsol, and then, with r²SCAN, the best at each charge that the defect held. A relaxation stops, often at its first step in the second functional, once it is predicted to gain under 4 meV more in the first or 8 meV in the second (16 after its first step), and that gain is counted. One that runs out of steps may have up to 50 meV left. The size correction (after Kumagai and Oba) uses a static permittivity of 18 to 76 by axis. Of the structures in PBEsol, 36 began from random distortions, at charges of +3, +2 and −1, and two of these came to no usable end. Where PBEsol left other forms near the best there, the lowest few were relaxed in r²SCAN too. Next, ten in PBEsol began from the best structure of a nearby charge, which led to a lower state at a charge of 0. Last, at +1, 16 in PBEsol began with two of the host's O atoms joined. That stage, with its finds carried to nearby charges, lowered the first supercell's own state by 0.48 eV at +3, 0.67 eV at +1 and 0.22 eV at 0. Since the first supercell's size can decide between close structures, three more of them, at a charge of +3, were relaxed in r²SCAN in a larger one too. No clearly lower state came of that.", "This B has no valence electron left to give once the defect's charge is −1, so at +3 the further holes are on the host's atoms.", "Only the nearest neighbours are listed, so longer bonds may be left out.", "Every value leaves out spin–orbit coupling, which in r²SCAN hardly changes the host's gap.", "The host was relaxed with its symmetry kept. On a coarser k-mesh that both codes took, VASP's gap with the supercell's PAW files differs from our DFT code's in HSE06 by +0.002 eV (+0.0%), and in DD-RSH-CAM by +0.007 eV (+0.1%).", "DD-RSH-CAM's share of exact exchange comes from the electronic permittivity in r²SCAN, and wasn't made self-consistent. Fitted to the screening in the random-phase approximation on r²SCAN's bands, its inverse range is 1.49 Å⁻¹.", "The search can still miss a lower structure. In 91 settled defects of a random sample, twelve further random starting structures at each charge that they held lowered the least energy at some Fermi level by over 0.1 eV in 11, in r²SCAN's first supercell. The median of those falls was 0.4 eV (17% of the gap), and the largest 1.9 eV. Counting unstable charges too, 27 of 424 states fell by over 0.1 eV. This record's values include no such further random structures.", "At a charge of +3 and 0, the search's last stage replaced its earlier state, for a gain of under 0.5 eV. That earlier state could still be the lower in a larger supercell or a hybrid.", "To scale any error here, 0.1 eV is 1.8% of this crystal's gap in HSE06. The tests and other runs of ours that the methods' notes cite mostly used earlier builds of the programs."], "on r²SCAN": ["Aligned by the mean electrostatic potential, HSE06's valence-band top lies 0.72 eV below r²SCAN's, and its conduction-band bottom 0.40 eV above r²SCAN's, whose gap is 4.59 eV with the supercell's settings. Unless it is said below, a deep level stays put while those edges move, so its depth changes by that edge's shift.", "With r²SCAN, VASP also relaxed the states that are stable or nearly so in a larger supercell, of 144 atoms whose images lie 12.7 Å apart, and corrected them likewise. That changed their energies by +0.48 eV at +3, +0.39 eV at +2, +0.45 eV at +1, −0.05 eV at 0 and −0.02 eV at −1. The results include those changes, while the structures are the first cell's. Any other charge takes the change of the nearest one that was repeated. Counting from the valence-band top, the first cell alone gave (+3/+1) at 1.73 eV; (+1/−1) at 1.75 eV. A still larger cell might move (+3/−1) by up to as much again, either way.", "The level (+3/−1) takes more than one electron at once (negative U), and there the charge +2 lies 0.04 eV higher, +1 lies 0.20 eV higher and 0 lies 0.53 eV higher.", "At a charge of −1, it has 3 O at 1.36 to 1.42 Å, where Zr had 8 O at 2.07 to 2.40 Å (of which 5 O are now 2.86 to 3.53 Å away), and lies 1.4 Å off the site. At a charge of +3, it has 4 O at 1.39 to 2.01 Å, where Zr had 8 O at 2.07 to 2.40 Å (of which 4 O are now 2.76 to 3.40 Å away), and lies 1.2 Å off the site, and one O atom has moved 1.7 Å towards the defect's site, and two O have formed a bond of 1.44 Å.", "At a charge of +1 it or the atoms near it can rearrange, but the best such structure that was found misses being stable by 0.20 eV where it comes nearest: it has 4 O at 1.46 to 1.53 Å, where Zr had 8 O at 2.07 to 2.40 Å (of which 4 O are now 2.50 to 3.36 Å away), and lies 0.8 Å off the site, and one O atom has moved 1.3 Å towards the defect's site, and two O have formed a bond of 1.47 Å.", "HSE06 often makes so wide a gap too narrow, by a few tenths of an eV or, in the widest, by over 2 eV, so levels may lie further from one edge or both than is given, and one just inside the true gap may be missed. The edges' error also passes into the formation energies of charged states, and of those with a shallow or localised carrier.", "At a charge of +3, some of the holes are in a bond between the host's own O atoms. In r²SCAN the lowest such bond that we found in the perfect crystal, calculated likewise, has its own level (+2/0) 1.22 eV above the valence-band top. To move two of the defect's holes into one far away would cost 1.01 eV at +3. The perfect crystal wasn't tried with several such bonds, which may attract each other, so a level at which a second one forms may still be the host's.", "The formation energies count from the elements at 0 K, and not from a real growth, since a compound that limits that is held out so that predictions can be checked on it. So they don't tell how readily the defect forms, and may be below zero.", "Between the charges +3 and −1 this B's Bader charge changes by only 0.01 e, so the carriers that make that difference probably lie mostly on the host's atoms."], "on HSE06": ["Our DFT code then relaxed the perfect cell and five of the defect's structures in HSE06, on the same lattice. The perfect cell's atoms moved by up to 0.02 Å, which gained 0.02 eV, and the defect's structures were given the same moves beforehand. The valence-band top and the gap of 5.71 eV are HSE06's by our DFT code for the crystal's own cell, whose atoms were relaxed likewise, but on a k-mesh and with its symmetry kept. That hardly changed the gap.", "At each structure's end our DFT code searched for a lower electronic state, with the net spin free. The atoms were held in that search, so it can miss a state that is lower only once they have moved. For the states that count it found none more than 0.03 eV lower.", "With r²SCAN, VASP also relaxed the states that are stable or nearly so in a larger supercell, of 144 atoms whose images lie 12.7 Å apart, and corrected them likewise. That changed their energies by +0.48 eV at +3, +0.39 eV at +2, +0.45 eV at +1, −0.05 eV at 0 and −0.02 eV at −1. HSE06 wasn't run in that cell, and its energies at those charges are given the same changes. A still larger cell might move a level by up to as much again, either way. Any other charge takes the change of the nearest one that was repeated.", "As the Fermi level rises through the gap, the defect's charge goes from +3 to −1. (+3/−1) lies 1.70 eV above the valence-band top and 4.00 eV below the conduction-band bottom. It takes more than one electron at once (negative U), and there the charge +2 lies 0.03 eV higher, +1 lies 0.28 eV higher and 0 lies 0.72 eV higher.", "Counting from the valence-band top, the study from r²SCAN's energies, in the same gap, has (+3/−1) at 1.62 eV.", "At a charge of −1, it has 3 O at 1.35 to 1.42 Å, where Zr had 8 O at 2.07 to 2.41 Å (of which 5 O are now 2.88 to 3.55 Å away), and lies 1.4 Å off the site.", "At a charge of +1 it can rearrange, but the best such structure that was found misses being stable by 0.28 eV where it comes nearest: it has 4 O at 1.46 to 1.53 Å, where Zr had 8 O at 2.07 to 2.41 Å (of which 4 O are now 2.48 to 3.38 Å away), and lies 0.9 Å off the site, and one O atom has moved 1.3 Å towards the defect's site, and two O have formed a bond of 1.45 Å.", "The defect's own relaxation in HSE06 gained 0.08 eV at +3, 0.05 eV at +2, 0.02 eV at +1, 0.06 eV at 0 and 0.02 eV at −1.", "HSE06 often makes so wide a gap too narrow, by a few tenths of an eV or, in the widest, by over 2 eV, so levels may lie further from one edge or both than is given, and one just inside the true gap may be missed.", "At a charge of +3, some of the holes are in a bond between the host's own O atoms. In HSE06 the lowest such bond that we found in the perfect crystal, calculated likewise, has its own level (+2/0) 1.36 eV above the valence-band top. To move two of the defect's holes into one far away would cost 0.97 eV at +3. The perfect crystal wasn't tried with several such bonds, which may attract each other, so a level at which a second one forms may still be the host's."], "on DD-RSH-CAM": ["Our DFT code then relaxed the perfect cell and five of the defect's structures in DD-RSH-CAM, on the same lattice. The perfect cell's atoms moved by up to 0.03 Å, which gained 0.08 eV, and the defect's structures were given the same moves beforehand. The valence-band top and the gap of 6.64 eV are DD-RSH-CAM's by our DFT code for the crystal's own cell, whose atoms were relaxed likewise, but on a k-mesh and with its symmetry kept. That widened the gap by 0.03 eV. DD-RSH-CAM's share of exact exchange falls from 100% at short range to 20% at long range, which is the inverse of the crystal's electronic permittivity, and is half way between at 0.3 Å. Where a band edge is made of d levels whose shell isn't full, DD-RSH-CAM's gap can be far too wide: by 1 to 3 eV in the monoxides from MnO to NiO (Liu et al., 2020, J. Phys.: Condens. Matter 32, 015502). In our tests it is 0.7 eV too wide in TiO₂, whose shell is empty, and in LiCoO₂, whose cobalt has no moment, it is 6.5 eV where HSE06 gives 4.2.", "At each structure's end our DFT code searched for a lower electronic state, with the net spin free. The atoms were held in that search, so it can miss a state that is lower only once they have moved. For the states that count it found none more than 0.03 eV lower.", "With r²SCAN, VASP also relaxed the states that are stable or nearly so in a larger supercell, of 144 atoms whose images lie 12.7 Å apart, and corrected them likewise. That changed their energies by +0.48 eV at +3, +0.39 eV at +2, +0.45 eV at +1, −0.05 eV at 0 and −0.02 eV at −1. DD-RSH-CAM wasn't run in that cell, and its energies at those charges are given the same changes. A still larger cell might move a level by up to as much again, either way. Any other charge takes the change of the nearest one that was repeated.", "As the Fermi level rises through the gap, the defect's charge goes from +3 to −1. (+3/−1) lies 2.31 eV above the valence-band top and 4.33 eV below the conduction-band bottom. It takes more than one electron at once (negative U), and there the charge +2 lies 0.04 eV higher, +1 lies 0.42 eV higher and 0 lies 0.61 eV higher.", "Counting from the valence-band top, the study from r²SCAN's energies, in HSE06's gap of 5.7 eV, has (+3/−1) at 1.62 eV. That puts (+3/−1) 4.09 eV below HSE06's conduction-band bottom.", "At a charge of −1, it has 3 O at 1.34 to 1.41 Å, where Zr had 8 O at 2.06 to 2.42 Å (of which 5 O are now 2.93 to 3.61 Å away), and lies 1.4 Å off the site. At a charge of +3, it has 4 O at 1.37 to 2.12 Å, where Zr had 8 O at 2.06 to 2.42 Å (of which 4 O are now 2.85 to 3.49 Å away), and lies 1.3 Å off the site, and one O atom has moved 1.7 Å off its site, and two O have formed a bond of 1.39 Å.", "At a charge of +1 it can rearrange, but the best such structure that was found misses being stable by 0.42 eV where it comes nearest: it has 4 O at 1.45 to 1.54 Å, where Zr had 8 O at 2.06 to 2.42 Å (of which 4 O are now 2.49 to 3.39 Å away), and lies 0.9 Å off the site, and one O atom has moved 1.3 Å towards the defect's site, and two O have formed a bond of 1.43 Å.", "The defect's own relaxation in DD-RSH-CAM gained 0.23 eV at +3, 0.10 eV at +2, 0.07 eV at +1, 0.15 eV at 0 and 0.09 eV at −1.", "At a charge of +3, some of the holes are in a bond between the host's own O atoms. In DD-RSH-CAM the lowest such bond that we found in the perfect crystal, calculated likewise, has its own level (+2/0) 1.98 eV above the valence-band top. To move two of the defect's holes into one far away would cost 1.08 eV at +3. The perfect crystal wasn't tried with several such bonds, which may attract each other, so a level at which a second one forms may still be the host's."]}, "run_times": ["HSE06 single point, with a search for lower states, in our DFT code (60 atoms): 186 s on 8 vCPUs (AMD EPYC).", "HSE06 relaxation, with a search for lower states, in our DFT code, 6 runs (60 atoms): 112 to 1,384 s each on 8 vCPUs (AMD EPYC, Intel Xeon).", "HSE06 band edges of the host in our DFT code (6 atoms): 7 s on 16 vCPUs (AMD EPYC).", "HSE06 relaxation of the host's own cell in our DFT code (6 atoms): 18 s on 8 vCPUs (AMD EPYC).", "HSE06 band edges of the host in our DFT code (6 atoms): 16 s on 8 vCPUs (AMD EPYC).", "DD-RSH-CAM single point, with a search for lower states, in our DFT code (60 atoms): 276 s on 8 vCPUs (AMD EPYC).", "DD-RSH-CAM relaxation, with a search for lower states, in our DFT code, 6 runs (60 atoms): 160 to 3,062 s each on 8 vCPUs (AMD EPYC, Intel Xeon).", "DD-RSH-CAM band edges of the host in our DFT code (6 atoms): 8 s on 16 vCPUs (AMD EPYC).", "DD-RSH-CAM relaxation of the host's own cell in our DFT code (6 atoms): 31 s on 8 vCPUs (Intel Xeon).", "DD-RSH-CAM band edges of the host in our DFT code (6 atoms): 13 s on 8 vCPUs (AMD EPYC).", "HSE06 single point of a reference in our DFT code, 2 runs (2 to 12 atoms): 20 to 41 s each on 8 vCPUs (AMD EPYC).", "r²SCAN single point, with a search for lower states, in our DFT code, 3 runs (60 atoms): 42 to 72 s each on 8 vCPUs (Intel Xeon).", "r²SCAN single point of a reference in our DFT code, 2 runs (2 to 12 atoms): 4 to 8 s each on 8 vCPUs (AMD EPYC)."]}